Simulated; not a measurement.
{"formula": "RbPH2", "space_group": "C2/c", "property": "band gap", "method": {"name": "HSE06, without phonons or spin–orbit coupling, but for the values that name the coupling", "program": "dft", "known_error": "In our tests on 150 semiconductors to which it gave 1 to 4 eV, HSE06 missed the measured gap by 0.3 eV on average, and was up to about 1 eV too narrow in ionic ones."}, "values": {"band_gap_eV": 2.96, "gap_type": "direct", "valence_top_at": "Γ", "conduction_bottom_at": "Γ", "least_direct_gap_eV": 2.96, "band_gap_with_spin_orbit_eV": 2.95}, "structure": {"cell": {"a": 7.188, "b": 7.291, "c": 7.154, "beta": 105.21}, "sites": [["Rb", "4e", 0, 0.2282, 0.25], ["P", "4e", 0, 0.7493, 0.25], ["H", "8f", 0.117, 0.3854, 0.8712]], "relaxed_in": "r²SCAN", "starting_structure": "a calculated one from the Alexandria database"}, "ground_state": {"method": "r²SCAN", "program": "dft", "energy_above_hull_meV_per_atom": 0, "band_gap_eV": 2.48, "magnetic_order": "none"}, "notes_on_the_results": {"notes": ["The gap with spin–orbit coupling is HSE06's, less the 0.01 eV that the coupling takes from the gap in r²SCAN on this structure."]}, "run_times": {"this_property": ["HSE06 single point with band energies (8 atoms, 50 k-points, bands at 4 k-points): 7 s on 16 vCPUs (Intel Xeon).", "r²SCAN+SOC single point with band energies (8 atoms, 50 k-points, with a search for the band edges over many further k-points): 5 s on 16 vCPUs (Intel Xeon).", "Together these used 3.2 vCPU-minutes.", "Of these, the runs added for a study of the band edges with spin–orbit coupling (methods run: r²SCAN+SOC) used 80 vCPU-seconds.", "A calculation may also rest on runs that weren't added for it."]}}